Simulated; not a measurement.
{"formula": "CuTa2S6", "space_group": "C2/m", "property": "Bader charges", "method": {"name": "r²SCAN+rVV10, with Bader's analysis of the density", "program": "our DFT code", "known_error": "In our tests on over 100 crystals, our DFT code's and VASP's mean charges of an element differed by 0.01 e in the median, and by about 0.3 e at most, in perchlorates, where our DFT code's match a calculation with all the electrons."}, "notes": ["Sites are numbered by element in the order of the structure's list, and are given only where an element's atoms differ by 0.05 e or more.", "A Bader charge is not an oxidation state: in a salt it's usually smaller, and in an alloy it also counts how the atoms share the space.", "Our own script averages the atoms' charges, and gives any maximum of the density on a bond between two like atoms of a non-metal or metalloid to those atoms.", "Electrons between the atoms, as in an electride, count as an atom's unless the density has a maximum there.", "The values leave out spin–orbit coupling."], "caution": "The crystal's structure or ground state is in some doubt; see the notes after the results.", "values": {"mean_charges_e": {"Cu": 0.59, "Ta": 2.1, "S": -0.8}, "charges_of_unlike_sites_e": {"S1": -0.77, "S2": -0.77, "S3": -0.85}, "mean_basin_volumes_Å3": {"Cu": 12.6, "Ta": 11.8, "S": 23.1}}, "structure": {"cell": {"a": 11.985, "b": 3.276, "c": 10.026, "beta": 117.48}, "sites": [["Cu", "2a", 0, 0, 0], ["Ta", "4i", 0.3137, 0, 0.7068], ["S", "4i", 0.0123, 0, 0.2324], ["S", "4i", 0.214, 0, 0.1256], ["S", "4i", 0.3422, 0, 0.4636]], "relaxed_in": "r²SCAN+rVV10", "starting_structure": "a calculated one from the Alexandria database"}, "ground_state": {"method": "r²SCAN+rVV10", "program": "our DFT code", "energy_above_hull_meV_per_atom": 70, "magnetic_order": "antiferromagnetic"}, "notes_on_the_results": {"notes": ["The remaining notes are on the crystal's structure and ground state.", "Only some starts reach its moments, and DFT often gives such a metal moments that the real one lacks, so this one's may not be real."]}, "run_times": {"this_property": ["Our DFT code, r²SCAN+rVV10 single point with Bader charges (18 atoms, 320 k-points, spin-polarised): 1.7 min on 16 vCPUs (AMD EPYC)."]}}